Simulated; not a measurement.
{"formula": "ZrTiInAl", "space_group": "P4mm", "property": "orbital make-up of the electronic states", "method": {"name": "r²SCAN, with Löwdin's projections of the states", "program": "our DFT code", "known_error": "In our tests on 61 crystals, our DFT code and VASP agreed within 0.05 eV on a centre and 1 point on a share nine times in ten, but another choice of orbitals often changes a share by 10 to 60% of itself, and typically moves a centre by 0.1 eV, or by 0.3 for an early metal's d and 0.7 for a metal's p."}, "notes": ["Our DFT code projects the states on free atoms' orbitals, made orthogonal by Löwdin's method, and our own script averages over energy, so counts and shares are approximate.", "A shell's centre is the mean energy of the middle 80% of its filled states, over all its element's atoms, and its marks are the means around their 10% and 90% points. Its count includes its share of the bonds, so a formally empty shell has one too.", "Energies are from the Fermi level, and states are counted down to −17 eV. A shell may have gaps between its marks, so its centre is a mean and needn't be a level. Weight in a distant band can pull a mark far out, and the centre too.", "Densities of states are of both spins, and are converged to about 5%, except beside narrow peaks and in dips. Those at the Fermi level are averaged over about 0.1 eV, so beside a steep edge they take in its tail.", "The rest of the states lies in shells that aren't named, such as most elements' outer s, or in no orbital, as between the atoms. Most metals' empty p shells aren't projected on, so their neighbours' counts and shares take in part of that weight.", "These states are calculated without spin–orbit coupling, which would split In 5p."], "caution": "The crystal's structure or ground state is in some doubt; see the notes after the results.", "structure": {"cell": {"a": 2.99, "c": 8.518}, "sites": [["Zr", "1a", 0, 0, 0], ["Ti", "1a", 0, 0, 0.4616], ["In", "1b", 0.5, 0.5, 0.7184], ["Al", "1b", 0.5, 0.5, 0.2439]], "relaxed_in": "r²SCAN", "starting_structure": "a calculated one from the Alexandria database"}, "values": {"filled_shells": {"Zr 4d": {"electrons_per_atom": 3.2, "centre_eV": -1.68, "lower_mark_eV": -4.6, "upper_mark_eV": -0.3}, "Ti 3d": {"electrons_per_atom": 2.9, "centre_eV": -1.22, "lower_mark_eV": -3.7, "upper_mark_eV": -0.2}, "In 5s": {"electrons_per_atom": 1.1, "centre_eV": -6.18, "lower_mark_eV": -8.8, "upper_mark_eV": -2.8}, "In 5p": {"electrons_per_atom": 2.4, "centre_eV": -2.96, "lower_mark_eV": -7.0, "upper_mark_eV": -0.8}, "Al 3p": {"electrons_per_atom": 2.3, "centre_eV": -2.75, "lower_mark_eV": -6.1, "upper_mark_eV": -0.9}}, "states_at_the_fermi_level_per_eV_per_atom": 0.72, "mean_states_per_eV_per_atom_in_ranges_from_the_fermi_level": {"−1.5 to 0 eV": 0.8, "−0.3 to 0 eV": 0.82, "0 to 0.3 eV": 0.55, "0 to 1.5 eV": 0.66}, "shares_at_the_fermi_level_percent": {"Ti 3d": 47, "Zr 4d": 32, "In 5p": 8, "Al 3p": 6, "In 5s": 1, "the rest": 7}, "states_at_the_fermi_level_per_eV_per_atom_of_its_element": {"Zr 4d": 0.93, "Ti 3d": 1.34, "In 5s": 0.016, "In 5p": 0.23, "Al 3p": 0.16}}, "ground_state": {"method": "r²SCAN", "program": "our DFT code", "energy_above_hull_meV_per_atom": 46, "magnetic_order": "antiferromagnetic", "kind_of_order_is_decided_in_this_method": false}, "repeats": [{"of": "the analysis of the shells", "report": ["Our own script projected VASP's r²SCAN states of our DFT code's structure on free atoms' orbitals, made orthogonal by Löwdin's method, so counts and shares are approximate.", "Filled states per atom, of the shells that this analysis covers, with their centre, and in brackets their mean energies around the 10% and the 90% mark: Zr 4d, 3.2 electrons at −1.70 eV (−4.70 to −0.30); Ti 3d, 2.9 electrons at −1.24 eV (−3.76 to −0.20); In 5s, 1.0 electrons at −6.18 eV (−8.81 to −2.72); In 5p, 2.3 electrons at −3.01 eV (−7.13 to −0.79); Al 3p, 2.3 electrons at −2.76 eV (−6.11 to −0.92).", "Energies are from the Fermi level, and states are counted down to −17 eV. A shell may have gaps between its marks, and a little weight in a distant band can pull either one far out."]}, {"of": "the analysis of the Fermi level", "report": ["Our own script projected VASP's r²SCAN states of our DFT code's structure on free atoms' orbitals, made orthogonal by Löwdin's method, so counts and shares are approximate.", "States at the Fermi level, per eV and per atom of each element: Zr 4d 0.953, Ti 3d 1.369, In 5s 0.016, In 5p 0.236 and Al 3p 0.164. So the states there are 32% Zr 4d, 46% Ti 3d, 1% In 5s, 8% In 5p, 6% Al 3p and 7% in other orbitals.", "All the states, of both spins, per eV and atom: 0.737 at the Fermi level. Below it they average 0.816 over 0.3 eV and 0.800 over 1.5 eV, and above it 0.549 and 0.664.", "Within 1.5 eV of the Fermi level, and averaged over about 0.1 eV, that density is highest (1.09) at the upper end of that range. It is lowest (0.44) at +0.50 eV."]}], "notes_on_the_results": {"notes": ["Within 1.5 eV of the Fermi level the density of states, per eV and atom and averaged over about 0.1 eV, is highest (1.08) at the upper end of that range. Within 1.5 eV of the Fermi level it is lowest (0.44) at +0.50 eV.", "The remaining notes are on the crystal's structure and ground state.", "The magnetic order is undecided, since the lowest states are too close to rank with confidence. Only some starts reach its moments, and DFT often gives such a metal moments that the real one lacks, so this one's may not be real."]}, "run_times": {"this_property": ["Our DFT code, r²SCAN single point with density of states (8 atoms, 9×9×9 k-mesh, 16×16×16 k-mesh for the density of states, spin-polarised): 46 s on 16 vCPUs (AMD EPYC)."]}}